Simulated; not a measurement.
{"formula": "Hg3UTe2Cl6", "space_group": "P2_1/c", "property": "electric field gradients and quadrupole couplings", "method": {"name": "r²SCAN+rVV10", "program": "dft", "known_error": "These runs use the DFT code's usual PAW data, as the ground state did."}, "notes": ["The gradients are for atoms at rest. Vzz is the tensor's principal value of largest size. A coupling is the size of eQVzz/h, for the isotope's tabulated quadrupole moment Q (Stone, IAEA, INDC(NDS)-0833, 2021). A site's number counts its element's sites in the structure's order.", "Spin–orbit coupling is left out, which can move the gradients at and beside Hg, U and Te. In our tests it moved some heavy elements' by next to nothing, and Bi's in Bi₂Se₃ by over half.", "The gradients are those of the magnetic state, whose order, uneven filling of the orbitals or slight distortion can give a site a gradient or an asymmetry that the structure's symmetry forbids. Where it makes a site's atoms differ, the largest is given. An NQR line leaves out the hyperfine field of that order, which would split it.", "The remaining notes are on the crystal's structure and ground state.", "A partly filled 5f shell has several states in r²SCAN, and a calculation can end in one that is up to 0.1 eV per atom above the lowest, with another gap and another ranking of the magnetic orders.", "The ground state's moments on uranium are the spins alone, without the orbital moments that spin–orbit coupling brings. The real moments on uranium, and their order, may be quite different, or they may vanish.", "r²SCAN puts the filled 5f levels of uranium too high and the empty ones too low, so the real gap may be much wider than r²SCAN's, as it was by 1.5 to 2 eV in our tests of three dioxides.", "r²SCAN+rVV10 can choose the wrong magnetic order, or give one to a crystal that really has none."], "caution": "The crystal's structure or ground state is in some doubt; see the notes after the results.", "structure": {"cell": {"a": 6.801, "b": 7.885, "c": 13.645, "beta": 91.83}, "sites": [["Hg", "2a", 0, 0, 0], ["Hg", "4e", 0.0006, 0.2046, 0.2629], ["U", "2d", 0.5, 0, 0.5], ["Te", "4e", 0.2083, 0.5328, 0.6701], ["Cl", "4e", 0.1778, 0.658, 0.9404], ["Cl", "4e", 0.334, 0.0535, 0.6683], ["Cl", "4e", 0.3445, 0.2199, 0.927]], "relaxed_in": "r²SCAN+rVV10", "starting_structure": "a calculated one from the Materials Project"}, "values": {"sites": {"Hg1": {"Vzz_1e21_V_per_m2": -56.2, "asymmetry": 0.04, "Vzz_axis": "towards a neighbouring Te", "isotope": "201Hg", "quadrupole_coupling_size_MHz": 526, "highest_NQR_line_MHz": 263}, "Hg2": {"Vzz_1e21_V_per_m2": -59.8, "asymmetry": 0.06, "Vzz_axis": "towards a neighbouring Te", "isotope": "201Hg", "quadrupole_coupling_size_MHz": 560, "highest_NQR_line_MHz": 280}, "U": {"Vzz_1e21_V_per_m2": null}, "Te": {"Vzz_1e21_V_per_m2": -17.1, "asymmetry": 0.22}, "Cl1": {"Vzz_1e21_V_per_m2": 4.11, "asymmetry": 0.76, "isotope": "35Cl", "quadrupole_coupling_size_MHz": 8.11, "highest_NQR_line_MHz": 4.43}, "Cl2": {"Vzz_1e21_V_per_m2": 3.76, "asymmetry": 0.67, "isotope": "35Cl", "quadrupole_coupling_size_MHz": 7.43, "highest_NQR_line_MHz": 3.99}, "Cl3": {"Vzz_1e21_V_per_m2": 3.91, "asymmetry": 0.3, "isotope": "35Cl", "quadrupole_coupling_size_MHz": 7.72, "highest_NQR_line_MHz": 3.92}}}, "ground_state": {"method": "r²SCAN+rVV10", "program": "dft", "energy_above_hull_meV_per_atom": 0, "magnetic_order": "ferromagnetic", "kind_of_order_is_decided_in_this_method": false}, "notes_on_the_results": {"notes": ["In 10²¹ V/m², Vzz comes out as +10.2 (asymmetry 0.66) at U. That isn't given as a value, since the f shell may be partly filled, and this calculation can't be relied on for which of its orbitals are filled.", "We haven't compared a gradient at Hg1 and Hg2 with measurement, so the known error doesn't cover it.", "The remaining notes are on the crystal's structure and ground state.", "The magnetic order is undecided, since the lowest states are too close to rank with confidence.", "The gap depends on the order: in r²SCAN+rVV10 and on the same k-points, another state, with opposed spins and no net moment, has a gap that is 0.06 eV wider."]}, "run_times": {"this_property": ["r²SCAN+rVV10 single point with electric field gradients (24 atoms, 48 k-points, spin-polarised): 2.7 min on 16 vCPUs (Intel Xeon)."]}}